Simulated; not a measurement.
{"formula": "YCoIn4", "space_group": "Pmma", "property": "Bader charges", "method": {"name": "r²SCAN, with Bader's analysis of the density", "program": "our DFT code", "known_error": "In our tests on over 100 crystals, our DFT code's and VASP's mean charges of an element differed by 0.01 e in the median, and by about 0.3 e at most, in perchlorates, where our DFT code's match a calculation with all the electrons."}, "notes": ["Sites are numbered by element in the order of the structure's list, and are given only where an element's atoms differ by 0.05 e or more.", "A Bader charge is not an oxidation state: in a salt it's usually smaller, and in an alloy it also counts how the atoms share the space.", "Our own script averages the atoms' charges, and gives any maximum of the density on a bond between two like atoms of a non-metal or metalloid to those atoms.", "Electrons between the atoms, as in an electride, count as an atom's unless the density has a maximum there.", "The remaining notes are on the crystal's structure and ground state.", "r²SCAN puts the magnetic metals Cr, Fe and Co too low in energy beside many of their compounds, so one that has been made can seem unstable, most of all where that element is among its competing phases."], "caution": "The crystal's structure or ground state is in some doubt; see the notes after the results.", "structure": {"cell": {"a": 8.438, "b": 4.257, "c": 7.229}, "sites": [["Y", "2e", 0.25, 0, 0.3953], ["Co", "2e", 0.25, 0, 0.8027], ["In", "2a", 0, 0, 0], ["In", "2f", 0.25, 0.5, 0.0644], ["In", "4j", 0.0705, 0.5, 0.6829]], "relaxed_in": "r²SCAN", "starting_structure": "a calculated one from the Alexandria database"}, "values": {"mean_charges_e": {"Y": 1.56, "Co": -0.62, "In": -0.24}, "charges_of_unlike_sites_e": {"In1": -0.01, "In2": -0.32, "In3": -0.31}, "mean_basin_volumes_Å3": {"Y": 18.1, "Co": 16.1, "In": 23.9}}, "ground_state": {"method": "r²SCAN", "program": "our DFT code", "energy_above_hull_meV_per_atom": 104, "magnetic_order": "antiferromagnetic"}, "notes_on_the_results": {"notes": ["The remaining notes are on the crystal's structure and ground state.", "Only some starts reach its moments, and DFT often gives such a metal moments that the real one lacks, so this one's may not be real."]}, "run_times": {"this_property": ["Our DFT code, r²SCAN single point with Bader charges (24 atoms, 180 k-points, spin-polarised): 2.3 min on 16 vCPUs (Intel Xeon)."]}}